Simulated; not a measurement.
{"formula": "Zr4SnC2", "space_group": "Cmcm", "property": "Mössbauer parameters", "of": {"nucleus": "119Sn"}, "method": {"name": "r²SCAN", "program": "dft", "known_error": "In our tests its isomer shifts missed 27 measured ones by 0.12 mm/s on average, and its splittings were typically a quarter off, and too large for tin(II)."}, "notes": ["The parameters are for atoms at rest. Velocities are for the γ ray of 23.87 keV. The splitting has the sign of eQVzz, for the excited level's tabulated quadrupole moment Q of −132 mb (Stone, IAEA, INDC(NDS)-0833, 2021).", "The isomer shift is against CaSnO₃ or SnO₂, from the density at the nucleus by a straight line that is fitted to the measured shifts of 27 sites. How well it ranks similar crystals hasn't been tested.", "Spin–orbit coupling is left out, which can move the gradients at and beside Sn. In our tests it moved some heavy elements' by next to nothing, and Bi's in Bi₂Se₃ by over half."], "structure": {"cell": {"a": 3.467, "b": 11.548, "c": 12.146}, "sites": [["Zr", "4a", 0, 0, 0], ["Zr", "4c", 0, 0.4108, 0.25], ["Zr", "8f", 0, 0.2592, 0.6017], ["Sn", "4c", 0, 0.1084, 0.25], ["C", "8f", 0, 0.3647, 0.0602]], "relaxed_in": "r²SCAN", "starting_structure": "a calculated one from the Alexandria database"}, "values": {"sites": {"Sn": {"isomer_shift_mm_per_s": 1.84, "quadrupole_splitting_mm_per_s": -0.84, "Vzz_1e21_V_per_m2": 10.2, "asymmetry": 0.14, "Vzz_axis": "along a"}}}, "ground_state": {"method": "r²SCAN", "program": "dft", "energy_above_hull_meV_per_atom": 77, "magnetic_order": "none"}, "notes_on_the_results": {"notes": ["By Löwdin's projections, Sn's valence shell holds 1.35 s and 3.16 p electrons, of which the p orbital along the axis of Vzz holds 0.95 electrons, and the two across it 1.11 each on average. These counts move charge from anions to cations, so they compare only between sites with like neighbours, and to about 0.03 electron. In our tests an imbalance of under 0.2 electron followed the gradient poorly. In a few test crystals an s electron was worth about +3.6 mm/s of shift, and a p electron −0.4."]}, "run_times": {"this_property": ["r²SCAN single point with electric field gradients, 2 runs (14 atoms): 7 s (384 k-points) and 10 s (768 k-points) on 16 vCPUs (AMD EPYC).", "r²SCAN single point (14 atoms, 384 k-points): 28 s on 16 vCPUs (Intel Xeon).", "Together these used 12 vCPU-minutes."]}}